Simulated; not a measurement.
{"title": "A matched pair for the selective deposition of Mo: MoO₂Cl₂, with no inhibitor, on Mo(110) and on TiO₂", "precursor": "MoO₂Cl₂ [dichlorodioxomolybdenum]", "co-reactant": "H₂ [hydrogen]", "series": ["Selective deposition: each precursor, with no inhibitor, on two surfaces. The first is bare Mo(110), and the second is amorphous TiO₂ with 4.1 OH per nm²", "Selective deposition: MoO₂Cl₂ [dichlorodioxomolybdenum], with no inhibitor, on two surfaces. The first is bare Mo(110), and the second is each member in turn"], "method": "Plane-wave PAW DFT, on periodic slabs. Learned potentials quenched any glass and proposed the poses and paths, and r²SCAN+rVV10 refined the lowest, so it gives the structures, bond lengths and charges. The other functionals' energies are single points on those structures, with hybrids only where the slab has a gap. A lower pose or path may exist, and only a few sorts of first reaction were searched.", "known_errors": "Such calculations failed our test of whether they predict a measured selectivity. A kinetic rule, which we fixed beforehand, turned their energies into a call of growth on one surface, on the other, or with no selectivity. It was right for 22 of 50 published cases (44%), where always saying “no selectivity” is right for 25. Of the 25 selective cases it got 6 and had 3 backwards, and it called 9 of the other 25 selective. Where all the functionals agreed it was right for 19 of 38. On 24 further cases it got 11, as does that same guess. This tests the slabs, the energies and that rule together, and says nothing of any one energy's accuracy. The simpler comparisons of rates that are given here weren't tested themselves, and neither they nor the methods' agreement should be read as a forecast of whether or where a film grows. Each surface is one small, ideal patch, which is taken to stay as it is. A rate is that of the most reactive site that was found, however scarce, so a face with few such sites can seem as reactive as one with many. Steps, grain boundaries, dirt, later reactions, the precursor's decomposition in the gas and the growth of nuclei are left out, so a ratio of first steps' rates isn't a film's selectivity. This method's transition states missed our check against measurements: r²SCAN+rVV10 put 18 of 19, mostly of small molecules on silicon and metals, lower against the gas than experiments do, and was off by 0.38 eV on average (76% of their mean size, or 3.7 decades in a rate at 250 °C), and rev-vdW-DF2 by 0.30 eV (59%). A second check judged r²SCAN+rVV10's mean errors by pass marks that we fixed beforehand. Its measurements are mostly of small molecules, and its desorptions mostly of weakly bound ones, near 200 K. The 55 free-energy barriers to desorption from metals were 22% off, mostly too high, which passes, but is no better than guessing one value for all (rev-vdW-DF2 was 30% off, mostly too low, and misses). Without Au and Ag r²SCAN+rVV10's error is 32%, which would miss. The 31 on bare oxides and graphite were 18% off, which passes (rev-vdW-DF2 was 29% off, and misses). The 20 prefactors of desorption were 1.5 decades off, mostly too high, which only just passes, but is no better than guessing one value for all. The 16 free-energy barriers to a first reaction on metals were 26% off, mostly too low, which misses (rev-vdW-DF2 was 26% off, mostly too low, and misses). The 14 free-energy barriers to a layer's decomposition on metals were 51% off, mostly too high, which misses, and is no better than guessing one value for all (rev-vdW-DF2 was 50% off, and misses). The worst was four times too high, in a perfect layer that left its fragments no free site, and 3 more layers gave no value. The 10 chances that a precursor reacts at a collision were 4.2 decades off, too high in 8, which misses, and is no better than guessing one value for all (rev-vdW-DF2 was 4.0 decades off, too high in 8, and misses). About half of those references are our estimates from the dose that saturates a face, whereas the calculation is for its best site. The 12 chances that H₂ or CH₄ reacts at a collision with a metal were 1.6 decades off, too high in 12, which passes (rev-vdW-DF2 was 1.0 decades off, too high in 10, and passes). The 43 full layers' densities were 27% off, which misses. On metals the outcome was right for 42 of 43 molecules that react on heating, and 18 of 27 that leave whole, which misses. Another 5 of its slowest cases hadn't ended. No rate was checked for a precursor of Mo, Ru or Hf, on a native oxide, or for any precursor on a layer.", "definitions": "Energies are electronic ones, in eV, with no zero-point term. A binding energy, a top and a reaction energy count from the surface and the molecule apart, and are negative where they lie lower. A reaction's top is its highest saddle, or what stands in for one, and its products may lie higher still. Its barrier is that top above the whole molecule's bound state, as it's given. No barrier was searched between that state and the gas or a path's start, so the desorption barrier is taken as the binding's size. A reaction's values are those of the site where its path was followed, and its product may lie lower at another. A table of the fastest reaction's rates takes each method's own fastest at each temperature. A star marks what is bound to the surface, and ·H a molecule or ligand that has taken up a hydrogen.", "rates": {"about": "Rates are by transition-state theory, from each named method's energies on r²SCAN+rVV10's structures, with a value for each temperature. The spread is the range of the methods' logarithms. rev-vdW-DF2 and optB88-vdW are close kin, so their agreement shows little. Gases are ideal, with their translation, rigid rotation, symmetry number and spin. Calculated vibrations are r²SCAN+rVV10's harmonic ones, of the whole molecule and of the surface's light atoms that it engages. A small imaginary one counts as real, and any under 50 cm⁻¹ is raised to that. Estimated vibrations come from a rule of ours, which turns a gas's rigid motions into soft vibrations and is fitted to calculated ones, so their prefactors are only typical ones. On 919 calculated states, most of them outside that fit, it misses the free energy's thermal part by 12% on average (about 13-fold in a rate at 280 °C), and by far more with bulky ligands, so it's shifted to match a like calculated state where there is one. Where H₂ meets a precursor's fragment, the estimate for a top or an added product is instead the median of the like calculated ones, which misses those by 7% on average. Every site is taken to cover 0.2 nm², to match the calculated one, to ignore its neighbours and to trap each molecule that strikes it while it's empty. Desorption follows from that by detailed balance. “At once” marks a constant over kT/h, about 10¹³ s⁻¹, where this theory fails and no spread is given. A reaction's rate is how fast an unreacted site is converted for good, if that were its only reaction. A product can fall back until its by-product leaves, or until a further step uses it up, which is assumed to take a second. Only the time that a site spends unreacted is counted, so a rate can exceed that step's. A reaction with no barrier, whose product lies below the bound molecule, is taken straight from the gas, with no wait as that molecule, so its rate is an upper limit. An H atom that splits off an arriving molecule on a metal is assumed not to return. The rate includes the wait for a molecule, so it can't exceed the collisions, and methods that all reach that limit may still differ on the barrier. Tunnelling, other conformers and a weakly bound molecule's free gliding are left out, so the spread isn't the whole error. These are single steps on an ideal face, and not rates of growth.", "celsius": [250, 400, 550], "pressures_Pa": {"precursor": 10, "co-reactant": 100}}, "surfaces": {"Mo(110)": {"is": "bare Mo(110)", "work_function_eV": {"r²SCAN+rVV10": 4.74}}, "TiO₂": {"is": "amorphous TiO₂ with 4.1 OH per nm²", "note": "This is one patch of 1.5 nm² of one glass, whose sites differ from each other and from other patches'. It has a hollow about 5 Å deep. In r²SCAN+rVV10 its three water molecules gain 1.35, 1.05 and 0.44 eV in turn, so the last is too weakly bound to stay even in moist air, and the second would probably desorb in a hot, dry reactor.", "slab's_band_edges_from_the_vacuum_eV": {"r²SCAN+rVV10": {"highest_filled": -7.82, "lowest_empty": -4.6}, "HSE06-D3(BJ)": {"highest_filled": -8.55, "lowest_empty": -4.15}}}}, "precursor_on_the_clean_surfaces": {"Mo(110)": {"cell": "1.12 nm², 64 atoms before the gas, 3×3 k-points and 540 eV", "doubts": ["Some of these results are doubtful; see the notes after them."], "whole_molecule": {"held_by": "4 bonds between its Mo and the face's Mo, 4 bonds between its O and the face's Mo and 5 bonds between its Cl and the face's Mo", "shortest_distances_Å": {"its Mo to the face's Mo": 2.39, "its O to the face's Mo": 1.91, "its Cl to the face's Mo": 2.51}, "its_most_stretched_bond": "Mo–Cl, by 27%", "bader_charge_of_the_bound_molecule_e": -2.42, "binding_energy_eV": {"r²SCAN+rVV10": -5.06, "rev-vdW-DF2": -4.54, "optB88-vdW": -4.52, "spread": "0.54 eV (11%)"}, "vibrations": "calculated", "desorption": {"log10_prefactor_per_second_at_400_C": 17.6, "log10_rate_constant_per_second": {"r²SCAN+rVV10": [-30.1, -19.5, -12.7], "rev-vdW-DF2": [-25.1, -15.5, -9.5], "optB88-vdW": [-24.9, -15.4, -9.4], "spread": [5.2, 4.1, 3.3]}}}, "fastest_reaction_by_r²SCAN+rVV10_at_400_C": {"equation": "MoO₂Cl₂ → MoO₂Cl* + Cl*", "doubts": ["Some of these results are doubtful; see the notes after them."], "sort": "scission of its Mo–Cl bond", "bader_charge_of_the_gas's_atoms_at_its_end_e": -2.71, "reaction_energy_eV": {"r²SCAN+rVV10": -5.98, "rev-vdW-DF2": -5.35, "optB88-vdW": -5.3, "spread": "0.68 eV (11%)"}, "vibrations": "calculated", "notes_on_the_results": {"doubts": ["No barrier was found on the path to its product, so its rate is an upper limit.", "Its reaction energy is that of a lower form of the product, to which no way was calculated."]}}, "log10_rate_of_the_fastest_reaction_per_site_per_second": {"r²SCAN+rVV10": [4.2, 4.2, 4.1], "rev-vdW-DF2": [4.2, 4.2, 4.1], "optB88-vdW": [4.2, 4.2, 4.1], "spread": [0.0, 0.0, 0.0]}, "other_reactions": [{"equation": "MoO₂Cl₂ → MoOCl* + O* + Cl*, in which further bonds part too", "doubts": ["Some of these results are doubtful; see the notes after them."], "r²SCAN+rVV10": {"reaction_energy_eV": -6.15}, "notes_on_the_results": {"doubts": ["Another proposed path, which might be lower, came to nothing in DFT.", "One of its bonds parts where no saddle was located, so its saddle is that of another stage.", "Bonds other than its own changed too, and the energies include that."]}}], "notes_on_the_results": {"doubts": ["The bound molecule has a bond far longer than in the gas (Mo–Cl, by 27%), so it's only loosely called whole.", "The single point of the bound molecule has a force of 0.18 eV/Å, where the run that made its structure had 0.02. That run had no spin, and the single point has moments."]}}, "TiO₂": {"cell": "1.46 nm², 117 atoms before the gas, 1×1 k-points and 540 eV", "doubts": ["Some of these results are doubtful; see the notes after them."], "whole_molecule": {"held_by": "1 bond between its O and the face's Ti and 1 bond between its Mo and the face's O", "shortest_distances_Å": {"its O to the face's Ti": 2.08, "its Mo to the face's O": 2.14}, "its_most_stretched_bond": "Mo–Cl, by 5%", "bader_charge_of_the_bound_molecule_e": -0.06, "binding_energy_eV": {"r²SCAN+rVV10": -1.39, "rev-vdW-DF2": -1.07, "optB88-vdW": -1.27, "HSE06-D3(BJ)": -1.42, "ωB97M-V": -1.32, "spread": "0.35 eV (25%)"}, "vibrations": "calculated", "desorption": {"log10_prefactor_per_second_at_400_C": 18.2, "log10_rate_constant_per_second": {"r²SCAN+rVV10": [6.3, 9.0, 10.6], "rev-vdW-DF2": [9.3, 11.3, 12.6], "optB88-vdW": [7.5, 9.9, 11.4], "HSE06-D3(BJ)": [5.9, 8.7, 10.4], "ωB97M-V": [7.0, 9.5, 11.1], "spread": [3.4, 2.6, 2.2]}}}, "fastest_reaction_by_r²SCAN+rVV10_at_400_C": {"equation": "O–H* + MoO₂Cl₂ → O–MoO₂Cl* + HCl", "doubts": ["Some of these results are doubtful; see the notes after them."], "sort": "exchange of its Cl with the face's O–H", "lengths_at_its_top_Å": {"O–H, parting": 1.35, "H–Cl, forming": 1.45, "Mo–O, forming": 2.04}, "barrier_eV": {"r²SCAN+rVV10": 0.52, "rev-vdW-DF2": 0.46, "optB88-vdW": 0.49, "HSE06-D3(BJ)": 0.36, "ωB97M-V": 0.54, "spread": "0.18 eV (35%)"}, "reaction_energy_with_the_by_product_in_the_gas_eV": {"r²SCAN+rVV10": -0.6, "rev-vdW-DF2": -0.46, "optB88-vdW": -0.55, "HSE06-D3(BJ)": -0.85, "ωB97M-V": -0.67, "spread": "0.39 eV (65%)"}, "desorption_barrier_of_the_by_product_eV": {"r²SCAN+rVV10": 0.47, "rev-vdW-DF2": 0.38, "optB88-vdW": 0.49, "HSE06-D3(BJ)": 0.45, "ωB97M-V": 0.45, "spread": "0.11 eV (23%)"}, "vibrations": "calculated", "log10_prefactor_per_second_at_400_C": 13.6, "notes_on_the_results": {"doubts": ["One of its bonds parts where no saddle was located, so its saddle is that of another stage."]}}, "log10_rate_of_the_fastest_reaction_per_site_per_second": {"r²SCAN+rVV10": [4.2, 4.1, 4.0], "rev-vdW-DF2": [4.2, 3.7, 3.1], "optB88-vdW": [4.2, 4.1, 3.8], "HSE06-D3(BJ)": [4.2, 4.2, 4.1], "ωB97M-V": [4.2, 4.1, 3.8], "spread": [0.0, 0.5, 1.0]}, "other_reactions": [{"equation": "MoO₂Cl₂ → MoO₂Cl* + Cl*", "r²SCAN+rVV10": {"reaction_energy_eV": -1.14}, "notes_on_the_results": {"doubts": ["At 400 °C its product mostly falls back."]}}, {"equation": "O–H* + MoO₂Cl₂ → O–MoOCl₂(OH)*", "r²SCAN+rVV10": {"reaction_energy_eV": -1.22}, "notes_on_the_results": {"doubts": ["At 400 °C its product mostly falls back.", "A path with a saddle 0.38 eV lower was passed over, for its poorer product or its other stages."]}}], "notes_on_the_results": {"doubts": ["D3's coefficients for Mo switch near these structures, by a step of about 0.09 eV for each such atom, so HSE06-D3(BJ)'s values are less sure."]}}}, "co_reactant_on_the_clean_surface": {"Mo(110)": {"cell": "1.12 nm², 64 atoms before the gas, 3×3 k-points and 510 eV", "whole_molecule": {"held_by": "2 bonds between its H and the face's Mo", "shortest_distances_Å": {"its H to the face's Mo": 1.88}, "its_most_stretched_bond": "H–H, by 17%", "bader_charge_of_the_bound_molecule_e": -0.17, "binding_energy_eV": {"r²SCAN+rVV10": -0.5, "rev-vdW-DF2": -0.4, "optB88-vdW": -0.35, "spread": "0.15 eV (30%)"}, "vibrations": "calculated", "desorption": {"log10_prefactor_per_second_at_400_C": 14.4, "log10_rate_constant_per_second": {"r²SCAN+rVV10": [10.2, 11.2, 11.7], "rev-vdW-DF2": [11.1, 11.9, 12.3], "optB88-vdW": [11.6, 12.3, 12.6], "spread": [1.4, 1.1, 0.9]}}}, "fastest_reaction_by_r²SCAN+rVV10_at_400_C": {"equation": "H₂ → H* + H*", "doubts": ["Some of these results are doubtful; see the notes after them."], "sort": "scission of its H–H bond", "lengths_at_its_top_Å": {"H–H, parting": 1.06}, "bader_charge_of_the_gas's_atoms_at_its_end_e": -0.98, "barrier_eV": {"r²SCAN+rVV10": 0.05, "rev-vdW-DF2": 0.07, "optB88-vdW": 0.08, "spread": "0.03 eV"}, "top_eV": {"r²SCAN+rVV10": -0.45, "rev-vdW-DF2": -0.34, "optB88-vdW": -0.27, "spread": "0.18 eV (40%)"}, "reaction_energy_eV": {"r²SCAN+rVV10": -1.62, "rev-vdW-DF2": -1.41, "optB88-vdW": -1.33, "spread": "0.29 eV (18%)"}, "vibrations": "calculated", "log10_prefactor_per_second_at_400_C": 13.0, "notes_on_the_results": {"doubts": ["By r²SCAN+rVV10 at 400 °C its H could return within a second, so its rate holds only if that H is carried off."]}}, "log10_rate_of_the_fastest_reaction_per_site_per_second": {"r²SCAN+rVV10": [6.2, 6.2, 6.1], "rev-vdW-DF2": [6.2, 6.1, 6.0], "optB88-vdW": [6.2, 6.0, 5.9], "spread": [0.0, 0.2, 0.2]}}}, "co_reactant_on_what_the_precursor_leaves_at_250_C": {"TiO₂": {"the_fragment": "It's the product of O–H* + MoO₂Cl₂ → O–MoO₂Cl* + HCl. The fragment is taken as given. By r²SCAN+rVV10 at 250 °C and 10 Pa it forms at 10^4.2 s⁻¹ for each site. That first reaction has doubts of its own. An atom that is called the face's may be the fragment's.", "cell": "1.46 nm², 120 atoms before the gas, 1×1 k-points and 540 eV", "doubts": ["Some of these results are doubtful; see the notes after them."], "whole_molecule": {"held_by": "no bond or hydrogen bond, going by distances", "shortest_distances_Å": {"its H to the face's O": 2.76}, "bader_charge_of_the_bound_molecule_e": 0.0, "binding_energy_eV": {"r²SCAN+rVV10": -0.04, "rev-vdW-DF2": -0.04, "optB88-vdW": -0.06, "HSE06-D3(BJ)": -0.07, "ωB97M-V": -0.05, "spread": "0.03 eV"}, "vibrations": "calculated", "desorption": {"log10_prefactor_per_second_at_400_C": 11.7, "log10_rate_constant_per_second": {"r²SCAN+rVV10": [12.4, 12.3, 12.2], "rev-vdW-DF2": [12.4, 12.3, 12.2], "optB88-vdW": [12.3, 12.2, 12.1], "HSE06-D3(BJ)": [12.2, 12.1, 12.0], "ωB97M-V": [12.3, 12.2, 12.1], "spread": [0.2, 0.2, 0.2]}}}, "fastest_reaction_by_r²SCAN+rVV10_at_400_C": {"equation": "MoO₂Cl* + H₂ → MoHO₂* + HCl", "sort": "transfer of its hydrogen to the fragment's Cl", "lengths_at_its_top_Å": {"H–H, parting": 0.93, "H–Cl, forming": 1.69, "Mo–H, forming": 1.89}, "barrier_eV": {"r²SCAN+rVV10": 1.25, "rev-vdW-DF2": 1.27, "optB88-vdW": 1.29, "HSE06-D3(BJ)": 1.36, "ωB97M-V": 1.41, "spread": "0.16 eV (13%)"}, "top_eV": {"r²SCAN+rVV10": 1.2, "rev-vdW-DF2": 1.23, "optB88-vdW": 1.23, "HSE06-D3(BJ)": 1.29, "ωB97M-V": 1.35, "spread": "0.15 eV (13%)"}, "reaction_energy_with_the_by_product_in_the_gas_eV": {"r²SCAN+rVV10": 1.2, "rev-vdW-DF2": 1.14, "optB88-vdW": 1.19, "HSE06-D3(BJ)": 1.02, "ωB97M-V": 0.95, "spread": "0.25 eV (21%)"}, "desorption_barrier_of_the_by_product_eV": {"r²SCAN+rVV10": 0.45, "rev-vdW-DF2": 0.38, "optB88-vdW": 0.46, "HSE06-D3(BJ)": 0.42, "ωB97M-V": 0.38, "spread": "0.08 eV (18%)"}, "vibrations": "calculated", "log10_prefactor_per_second_at_400_C": 9.0}, "log10_rate_of_the_fastest_reaction_per_site_per_second": {"r²SCAN+rVV10": [-8.7, -6.1, -4.4], "rev-vdW-DF2": [-9.0, -6.3, -4.5], "optB88-vdW": [-9.0, -6.3, -4.5], "HSE06-D3(BJ)": [-9.6, -6.7, -4.9], "ωB97M-V": [-10.2, -7.2, -5.3], "spread": [1.5, 1.1, 0.9]}, "other_reactions": [{"equation": "MoO₂Cl* + H₂ → MoHOCl(OH)*", "r²SCAN+rVV10": {"top_eV": 1.42, "reaction_energy_eV": 0.04}, "notes_on_the_results": {"doubts": ["At 400 °C its product mostly falls back."]}}], "notes_on_the_results": {"doubts": ["D3's coefficients for Mo switch near these structures, by a step of about 0.09 eV for each such atom, so HSE06-D3(BJ)'s values are less sure."]}}}, "comparison": {"about": "These are calculated steps on ideal slabs, and no forecast of whether or where a film grows, even where the methods agree. A rule that we built on such steps called 22 of 50 published cases of selective deposition rightly (44%), where always saying “no selectivity” gets 25. What follows comes from the same states as the rates above. The precursor's uptake is how often an empty site gains it for at least a second. Where the bound molecule stays that long, every collision is assumed to count, less any that a calculated saddle before that state turns back. Otherwise it's the collisions times the chance of its likeliest reaction that leaves its central atom there. It has a range where a product can fall back or carry that atom off, or where the whole molecule, if it ignored its neighbours, would fill most sites but leaves within a second, as the further step that uses that state up takes a second or no time. Where r²SCAN+rVV10 has a by-product leave within that second, its calculated exit is the further step, and gives no range.", "log10_of_the_precursor's_uptake_on_Mo(110)_over_that_on_TiO₂": {"r²SCAN+rVV10": [0.0, 0.0, 0.1], "rev-vdW-DF2": [0.0, 0.4, 1.1], "optB88-vdW": [0.0, 0.0, 0.3], "spread": [0.0, 0.4, 1.0]}, "at_400_C": "By r²SCAN+rVV10, on Mo(110) the precursor binds by 5.1 eV and stays, and is assumed to be taken up at every collision, which is an upper limit, as any barrier on its way in is left out. On Mo(110) its bound state already has a bond far longer than in the gas, and so is partly reacted. On TiO₂ the precursor is taken up by reacting (O–H* + MoO₂Cl₂ → O–MoO₂Cl* + HCl), at about 10^4 s⁻¹. On TiO₂ part of that reaction's way has no calculated top, so the rate may be too high. Its calculated uptake is within tenfold on the two by all 3 methods. It's over 1 s⁻¹ on both by all 3 methods."}, "run_times": {"about": "Measured hours of all the calculations that this pair draws on, most of which other records share. A card is a GPU.", "programs": ["dft", "dft", "PET-MAD-S 1.6.0", "simple-dftd3 1.7"], "r²SCAN+rVV10": {"core_hours": 350.19}, "rev-vdW-DF2": {"core_hours": 22.96}, "optB88-vdW": {"core_hours": 22.48}, "HSE06-D3(BJ)": {"core_hours": 8.52, "card_hours": 0.12}, "ωB97M-V": {"core_hours": 29.33, "card_hours": 0.28}, "searches, and other runs": {"core_hours": 137.11, "card_hours": 0.15}}}